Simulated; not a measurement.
{"material": "Cmcm YGe₃(010) on Pm-3m NdHg(110)", "family": "joints between two conductors", "design": {"substrate": "NdHg", "film": "YGe3", "fit": 1}, "method": "One abrupt interface between two stoichiometric slabs in vacuum, at 0 K, with the film strained to the substrate. Indices are on the axes of each space group's standard setting. Each crystal was relaxed beforehand in r²SCAN+rVV10 in VASP. The learned potential PET-MAD ranked its faces and endings, and with D3 chose the arrangement, and but for magnetic metals and some other magnets set the film's thinning and inner displacements and each slab's far face, which DFT holds as they are. r²SCAN+rVV10 in our DFT code (PAW, 480 eV, dipole correction) relaxed up to 6 Å on each side of the interface, and the same atoms of each slab alone, for up to three pairs of endings. The values are those of the pair with the highest work of separation less the cost of its two cuts, which is the potential's less what the bare slabs gain in DFT. That pair's bare film is then compared, by its shape, with a table, made once beforehand, of the substrates that this library's calculations relaxed for the same cut of its face. Here the most like of them lies clearly above the lowest in a cell that tiles this one, of those with no more paired anions. So the film is also started from that lowest slab, strained to fit, and relaxed and run in the same way as the search's. It ends 0.15 J/m² lower, so the work of separation, the film's bare levels and the contact potential are that film's.", "check_against_measurements": {"summary": "The works were compared with published values for 30 pairs. The 6 pairs of solid elements, whose values rest on estimated surface energies, were 0.27 J/m² off (root mean square), but the 24 of a metal on a carbide, nitride or boride, mostly measured as liquid drops and then raised by 28% (the median by which the solid metals' calculated surface energies exceed their liquids' measured surface tensions), were 1.3 J/m² too high on average, and their differences hardly beat predicting none (1.15 against 1.26 J/m²). The work functions of 41 faces, nearly all of elements, were 0.31 eV off, and 0.11 eV too low on average. Works between other compounds, and the distance, are unchecked. About a fifth of the library was added after this comparison: most of its magnets, ordered alloys and semimetals, every crystal of over 24 atoms, and those with Pr, Nd or a noble gas.", "properties": {"work of separation": {"bar": "missed, with an error in a change of 1.18 J/m², against a bar of 0.45 and 1.44 for predicting no change", "least_change_taken_as_resolved": "1.45 J/m²"}, "contact potential": {"bar": "missed, with an error in a change of 0.41 eV, against a bar of 0.30 and 0.82 for predicting no change", "least_change_taken_as_resolved": "0.45 eV"}}}, "warnings": ["The 4f electrons of Nd are held in the core, as for a trivalent atom, by pslibrary's PAW files with an added f projector that was set by agreement with VASP.", "Nothing tests how far the two crystals would react in time, or whether this interface could be grown. Other faces, endings or oxygen contents can give very different values."], "caution": "Some of these results are doubtful; see the notes after them.", "substrate": {"formula": "NdHg", "space_group": "Pm-3m", "lattice_lengths_A": [3.8, 3.8, 3.8], "face": "(110)", "cells_in_the_ending": 1, "outer_planes_before_relaxing": "NdHg, NdHg at 2.7 Å", "on_the_relaxed_bare_face": "each element's outermost atom lies at a depth of 0.0 Å for Nd and 0.1 Å for Hg", "bare_work_function_eV": 3.45}, "film": {"formula": "YGe3", "space_group": "Cmcm", "lattice_lengths_A": [3.998, 21.045, 3.886], "face": "(010)", "cells_in_the_ending": 1, "outer_planes_before_relaxing": "Ge₂, Y at 2.3 Å", "on_the_relaxed_bare_face": "each element's outermost atom lies at a depth of 0.0 Å for Ge and 2.7 Å for Y", "note": "The lattice lengths are the unstrained crystal's, and the bare levels the strained film's.", "bare_work_function_eV": 4.97}, "fit": "4 cells of YGe₃(010) on 3 of NdHg(110), with [001] along [001], in 61.3 Å² and 94 atoms; the film is strained by +0.8% and −2.2% in the plane and +0.5% along its normal", "values": {"work_of_separation_J_per_m2": 2.28, "shortest_distance_across_A": 2.76, "contact_potential_eV": 1.52}, "standard_errors": {}, "definitions": {"work_of_separation_J_per_m2": "The energy to part the interface into two relaxed slabs, with the film still strained.", "shortest_distance_across_A": "The shortest distance between an atom of the substrate and one of the film.", "contact_potential_eV": "The film's work function less the substrate's, on the bare faces that join."}, "search": ["the learned potential PET-MAD, with D3's dispersion, relaxed 30 placings of 3 pairs of endings, and has a work of separation of 2.52 J/m² for this one, against its own bare slabs", "NdHg ends, before relaxing and in one cell of its face, in NdHg, NdHg at 2.7 Å", "YGe₃ ends, before relaxing and in one cell of its face, in Ge₂, Y at 2.3 Å", "the potential has no spin, and was given La in place of Nd"], "other_endings": ["with YGe₃ ending in Ge₂, Ge₂ at 2.5 Å, the search's own cells rank 0.47 J/m² behind in the same DFT, and that pair was taken no further", "with YGe₃ ending in Y, Ge at 1.0 Å, Ge at 2.6 Å, the search's own cells rank 0.88 J/m² behind in the same DFT, and that pair was taken no further"], "bonding": "shortest distance across 2.76 Å (Ge–Hg, the film's atom first); contacts within 1.17 times their covalent radii and 0.7 Å of both atoms' shortest: Ge–Hg 4.9 per nm² at 2.76–2.82 Å, Ge–Nd 24.5 per nm² at 2.98–3.60 Å", "structure": {"cell_A": [[3.8, 0.0, 0.0], [0.0, 16.122, 0.0], [0.0, 0.0, 46.08]], "symbols": "Nd Hg Nd Hg Nd Hg Nd Hg Nd Hg Nd Hg Nd Hg Nd Hg Nd Hg Nd Hg Nd Hg Nd Hg Nd Hg Nd Hg Nd Hg Ge Ge Y Ge Ge Y Ge Ge Ge Ge Y Ge Ge Y Ge Ge Ge Ge Y Ge Ge Y Ge Ge Ge Ge Y Ge Ge Y Ge Ge Ge Ge Y Ge Ge Y Ge Ge Ge Ge Y Ge Ge Y Ge Ge Ge Ge Y Ge Ge Y Ge Ge Ge Ge Y Ge Ge Y Ge Ge", "substrate_atoms": 30, "positions_from_the_learned_potential_A": [[3.8, 16.1, 6.75], [1.9, 2.67, 7.0], [0.0, 2.68, 9.73], [1.91, 16.12, 9.45], [0.0, 0.0, 12.46], [1.9, 2.69, 12.46], [3.78, 2.65, 15.21], [1.87, 16.1, 15.49], [3.77, 0.12, 18.58], [1.88, 2.72, 17.82], [3.8, 5.36, 6.75], [1.9, 8.04, 7.0], [0.0, 8.06, 9.73], [1.91, 5.37, 9.45], [0.0, 5.37, 12.46], [1.9, 8.06, 12.46], [3.77, 8.15, 15.2], [1.89, 5.4, 15.15], [3.78, 5.41, 18.13], [1.88, 8.11, 17.8], [3.8, 10.73, 6.75], [1.9, 13.42, 7.0], [0.0, 13.43, 9.73], [1.91, 10.75, 9.45], [0.0, 10.75, 12.46], [1.9, 13.44, 12.46], [3.77, 13.45, 15.15], [1.87, 10.81, 15.54], [3.78, 10.7, 18.59], [1.87, 13.47, 17.69], [3.78, 3.38, 39.33], [1.9, 5.41, 39.29], [1.88, 3.38, 36.83], [3.78, 5.4, 35.95], [1.88, 5.4, 34.33], [3.78, 3.39, 33.36], [3.78, 5.4, 31.11], [1.88, 3.39, 31.05], [3.78, 5.4, 28.64], [1.88, 3.39, 28.58], [1.88, 5.4, 26.33], [3.78, 3.39, 25.36], [1.88, 3.41, 23.76], [3.78, 1.42, 22.82], [3.78, 3.28, 20.43], [1.87, 5.41, 20.45], [3.78, 15.47, 39.33], [1.9, 1.38, 39.29], [1.88, 15.48, 36.83], [3.78, 1.37, 35.95], [1.88, 1.37, 34.33], [3.78, 15.48, 33.36], [3.78, 1.37, 31.11], [1.88, 15.48, 31.05], [3.78, 1.37, 28.64], [1.88, 15.48, 28.58], [1.88, 1.37, 26.33], [3.78, 15.48, 25.36], [1.88, 15.51, 23.74], [3.78, 13.46, 22.88], [1.87, 15.07, 20.99], [1.88, 1.49, 20.55], [3.78, 11.44, 39.33], [1.9, 13.47, 39.29], [1.88, 11.44, 36.83], [3.78, 13.46, 35.95], [1.88, 13.46, 34.33], [3.78, 11.45, 33.36], [3.78, 13.46, 31.11], [1.88, 11.45, 31.05], [3.78, 13.47, 28.64], [1.88, 11.45, 28.58], [1.88, 13.46, 26.33], [3.78, 11.45, 25.36], [1.88, 11.41, 23.74], [3.78, 9.38, 22.82], [1.88, 11.86, 20.99], [3.77, 13.47, 19.84], [3.78, 7.41, 39.33], [1.9, 9.44, 39.29], [1.88, 7.41, 36.83], [3.78, 9.43, 35.95], [1.88, 9.43, 34.33], [3.78, 7.42, 33.36], [3.78, 9.43, 31.11], [1.88, 7.42, 31.05], [3.78, 9.43, 28.64], [1.88, 7.42, 28.58], [1.88, 9.43, 26.33], [3.78, 7.42, 25.36], [1.88, 7.38, 23.76], [3.78, 5.4, 22.71], [3.78, 7.52, 20.44], [1.88, 9.31, 20.55]], "relaxed_positions_A": [[3.8, 16.1, 6.75], [1.9, 2.67, 7.0], [0.0, 2.68, 9.73], [1.91, 16.12, 9.45], [0.0, 0.0, 12.46], [1.9, 2.69, 12.46], [3.79, 2.7, 15.11], [1.89, 16.1, 15.32], [3.79, 0.28, 18.13], [1.89, 2.9, 17.62], [3.8, 5.36, 6.75], [1.9, 8.04, 7.0], [0.0, 8.06, 9.73], [1.91, 5.37, 9.45], [0.0, 5.37, 12.46], [1.9, 8.06, 12.46], [3.79, 8.25, 15.1], [1.9, 5.48, 15.03], [3.79, 5.55, 17.84], [1.89, 8.33, 17.57], [3.8, 10.73, 6.75], [1.9, 13.42, 7.0], [0.0, 13.43, 9.73], [1.91, 10.75, 9.45], [0.0, 10.75, 12.46], [1.9, 13.44, 12.46], [3.79, 13.41, 15.05], [1.89, 10.85, 15.7], [3.79, 10.91, 18.65], [1.89, 13.56, 17.49], [3.79, 3.21, 39.08], [1.91, 5.23, 39.05], [1.89, 3.21, 36.59], [3.79, 5.22, 35.7], [1.89, 5.23, 34.09], [3.79, 3.21, 33.12], [3.79, 5.23, 30.87], [1.89, 3.21, 30.81], [3.79, 5.23, 28.4], [1.89, 3.21, 28.33], [1.89, 5.23, 26.09], [3.79, 3.21, 25.11], [1.89, 3.25, 23.51], [3.79, 1.29, 22.51], [3.79, 3.27, 20.15], [1.89, 5.16, 20.12], [3.79, 15.3, 39.08], [1.91, 1.2, 39.05], [1.89, 15.3, 36.59], [3.79, 1.19, 35.7], [1.89, 1.2, 34.09], [3.79, 15.3, 33.12], [3.79, 1.2, 30.87], [1.89, 15.3, 30.81], [3.79, 1.2, 28.4], [1.89, 15.3, 28.33], [1.89, 1.2, 26.09], [3.79, 15.3, 25.11], [1.89, 15.31, 23.49], [3.79, 13.26, 22.51], [1.89, 15.1, 20.6], [1.89, 1.44, 20.21], [3.79, 11.27, 39.08], [1.91, 13.29, 39.05], [1.89, 11.27, 36.59], [3.79, 13.28, 35.7], [1.89, 13.29, 34.09], [3.79, 11.27, 33.12], [3.79, 13.29, 30.87], [1.89, 11.27, 30.81], [3.79, 13.29, 28.4], [1.89, 11.27, 28.33], [1.89, 13.29, 26.09], [3.79, 11.27, 25.11], [1.89, 11.27, 23.57], [3.79, 9.24, 22.57], [1.89, 11.38, 21.04], [3.79, 13.76, 19.57], [3.79, 7.24, 39.08], [1.91, 9.26, 39.05], [1.89, 7.24, 36.59], [3.79, 9.25, 35.7], [1.89, 9.26, 34.09], [3.79, 7.24, 33.12], [3.79, 9.26, 30.87], [1.89, 7.24, 30.81], [3.79, 9.26, 28.4], [1.89, 7.24, 28.33], [1.89, 9.26, 26.09], [3.79, 7.24, 25.11], [1.89, 7.24, 23.51], [3.79, 5.24, 22.46], [3.79, 7.39, 20.18], [1.89, 9.02, 20.24]], "largest_force_eV_per_A": 0.039}, "notes_on_the_results": {"warnings": ["The joined cell has rearranged, moving an atom of Ge in YGe₃ by 2.1 Å, and another search could end elsewhere.", "In the joined cell, through much of the slab of NdHg, some distances between neighbours have changed by about 0.3 Å beyond any strain, so it may no longer have the structure that is named.", "Alone, the slab of YGe₃ has rearranged, moving an atom of Ge by 2.3 Å. Its bare levels are that slab's, and the work is measured against it.", "The joined cell is the search's own, and wasn't started again from the lower bare film, so it may not be the lowest. A lower one would have a higher work, and could have another line-up and dipole.", "The comparison with measurements had each search's own bare slabs and joined cell, so it doesn't test a work that is found this way."]}, "run_times": ["structure search with the learned potential PET-MAD and D3 (94 atoms): 160 s on 16 vCPUs (AMD EPYC).", "r²SCAN+rVV10 relaxation of a slab in our DFT code, 4 runs (30 to 94 atoms): 85 to 952 s each on 16 vCPUs (AMD EPYC, Intel Xeon).", "r²SCAN+rVV10 single point of a slab in our DFT code, 4 runs (30 to 94 atoms): 18 to 334 s each on 16 vCPUs (AMD EPYC).", "r²SCAN+rVV10 relaxation of a slab in our DFT code, 3 runs (64 to 94 atoms): 261 to 1,316 s each on 16 vCPUs (AMD EPYC, Intel Xeon).", "r²SCAN+rVV10 single point of a slab in our DFT code, 3 runs (64 to 94 atoms): 284 to 776 s each on 16 vCPUs (AMD EPYC, Intel Xeon).", "r²SCAN+rVV10 relaxation of the film that starts from the table's slab in our DFT code (64 atoms): 68 s on 16 vCPUs (Intel Xeon).", "r²SCAN+rVV10 single point of the film that starts from the table's slab in our DFT code (64 atoms): 153 s on 16 vCPUs (Intel Xeon)."]}